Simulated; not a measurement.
{"formula": "Ba2Sr3Zn4", "space_group": "P2_1/c", "property": "orbital make-up of the electronic states", "method": {"name": "r²SCAN, with Löwdin's projections of the states", "program": "our DFT code", "known_error": "In our tests on 61 crystals, our DFT code and VASP agreed within 0.05 eV on a centre and 1 point on a share nine times in ten, but another choice of orbitals often changes a share by 10 to 60% of itself, and typically moves a centre by 0.1 eV, or by 0.3 for an early metal's d and 0.7 for a metal's p."}, "notes": ["Our DFT code projects the states on free atoms' orbitals, made orthogonal by Löwdin's method, and our own script averages over energy, so counts and shares are approximate."], "caution": "The crystal's structure or ground state is in some doubt; see the notes after the results.", "values": {"filled_shells": null, "shares_at_the_fermi_level_percent": null}, "structure": {"cell": {"a": 9.196, "b": 8.565, "c": 8.539, "beta": 102.88}, "sites": [["Ba", "4e", 0.299, 0.1793, 0.3881], ["Sr", "2a", 0, 0, 0], ["Sr", "4e", 0.2671, 0.6815, 0.2438], ["Zn", "4e", 0.005, 0.603, 0.8998], ["Zn", "4e", 0.4095, 0.5188, 0.5876]], "relaxed_in": "r²SCAN", "starting_structure": "a calculated one from the Alexandria database"}, "ground_state": {"method": "r²SCAN", "program": "our DFT code", "energy_above_hull_meV_per_atom": 40, "magnetic_order": "ferromagnetic", "kind_of_order_is_decided_in_this_method": false}, "notes_on_the_results": {"notes": ["A run for this analysis departs from the ground state's: a moment differs by 0.28 μB. So one of the two isn't converged, or they are in different states. For that reason its figures, which follow, don't count as the crystal's values. Filled states per atom, of the shells that this analysis covers, with their centre, and in brackets their mean energies around the 10% and the 90% mark: Ba 5p, 6.0 electrons at −14.34 eV (−14.46 to −14.26); Zn 3d, 10.0 electrons at −7.27 eV (−7.58 to −7.05). Energies are from the Fermi level, and states are counted down to −17 eV. A shell may have gaps between its marks, and a little weight in a distant band can pull either one far out.", "A run for this analysis departs from the ground state's: a moment differs by 0.28 μB. So one of the two isn't converged, or they are in different states. For that reason its figures, which follow, don't count as the crystal's values. States at the Fermi level, per eV and per atom of each element: Ba 5d 1.167, Sr 4d 0.854 and Zn 3d 0.004. So the states there are 31% Ba 5d, 34% Sr 4d and 35% in other orbitals. The d shells of Ba and Sr are wide enough to take in part of their neighbours' states, so their shares can be too high. All the states, of both spins, per eV and atom: 0.842 at the Fermi level. Below it they average 0.973 over 0.3 eV and 0.625 over 1.5 eV, and above it 0.991 and 0.988. Within 1.5 eV of the Fermi level, and averaged over about 0.1 eV, that density is highest (1.26) at +0.80 eV, and stays above half of that from −0.53 to +0.97 eV. It is lowest (0.39) at −1.40 eV.", "The remaining notes are on the crystal's structure and ground state.", "The magnetic order is undecided, since no order with opposed spins was tried. DFT often gives a metal weak moments that the real one lacks, so this one's may not be real."]}, "run_times": {"this_property": ["Our DFT code, r²SCAN single point with density of states, 4 runs (18 atoms, 8×8×8 k-mesh for the density of states, spin-polarised): from 5.0 min (80 k-points) to 22 min (294 k-points) on 16 vCPUs, summing to 61 min.", "Of these, the runs added for the analysis of the shells (methods run: r²SCAN) used 9.2 vCPU-hours.", "Of these, the runs added for the analysis of the Fermi level (methods run: r²SCAN) used 7.1 vCPU-hours.", "A calculation may also rest on runs that weren't added for it."]}}